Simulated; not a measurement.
{"formula": "CuAgAl2", "space_group": "P4/mmm", "property": "relaxed structure and formation energy", "method": {"name": "r²SCAN", "program": "dft", "known_error": "On alloys and other crystals with few anions or none in our tests, it missed measured formation enthalpies by 0.05 eV per atom and volumes by 1.5% on average. Its competing phases and elements may have used any of our builds. Put on one zero, their energies agreed within 0.13 meV per atom in nine of ten, but about one magnetic run in fifty ended in another state."}, "notes": ["A learned potential took the relaxation's first steps, and DFT finished it. No distortion of lower symmetry was looked for, except any that an order of spins or orbitals brings, so the crystal may be unstable against one.", "The hull is built from a list of measured and predicted phases of these elements, in the same method. Most of those were relaxed by a learned potential and then loosely by DFT, which in a few left the potential's cell as it was.", "In our tests the cohesive energies of 22 transition metals missed by 0.4 eV per atom on average, and a compound carries its elements' errors in proportion.", "The states at the Fermi level are averaged over about 0.1 eV.", "The formation energy is relative to fcc Cu, fcc Ag and fcc Al.", "Our list of phases has no other structure of this formula, so none was compared."], "structure": {"cell": {"a": 2.81, "c": 7.5}, "sites": [["Cu", "1a", 0, 0, 0], ["Ag", "1b", 0, 0, 0.5], ["Al", "2h", 0.5, 0.5, 0.2204]], "relaxed_in": "r²SCAN", "before_relaxation": {"source": "a calculated one from the Alexandria database", "space_group": "P4/mmm", "cell": {"a": 2.865, "c": 7.476}, "sites": [["Cu", "1a", 0, 0, 0], ["Ag", "1b", 0, 0, 0.5], ["Al", "2h", 0.5, 0.5, 0.2194]]}}, "values": {"formation_energy_eV_per_atom": -0.066, "energy_above_hull_meV_per_atom": 101, "cohesive_energy_eV_per_atom": 3.55, "band_gap_eV": 0.0, "states_at_fermi_level_per_eV_per_atom": 0.33, "unenhanced_sommerfeld_coefficient_mJ_per_K2_per_mol_of_atoms": 0.77, "density_g_per_cm3": 6.32, "volume_Å3_per_atom": 14.8, "magnetic_order": "none", "dimensions_of_bonding": 3, "is_polar": false, "nearest_neighbours_Å": {"Cu–Al": 2.58, "Ag–Ag": 2.81}, "neighbours": {"Cu": "8 Al at 2.58 Å and 4 Cu at 2.81 Å [cuboctahedron]", "Ag": "4 Ag at 2.81 Å and 8 Al at 2.89 Å [cuboctahedron]", "Al": "4 Cu at 2.58 Å, 4 Al at 2.81 Å and 4 Ag at 2.89 Å"}, "shortest_distances_of_other_pairs_Å": {"Cu–Ag": 3.75}, "lowest_mixture_of_other_formulas": [{"formula": "CuAl2", "space_group": "Fm-3m", "share_of_atoms": 0.562, "formation_energy_eV_per_atom": -0.211, "structure_is_from": "the Materials Project"}, {"formula": "Ag4Al", "space_group": "P2_13", "share_of_atoms": 0.312, "formation_energy_eV_per_atom": -0.062, "structure_is_by_analogy": true}, {"formula": "CuAl", "space_group": "C2/m", "share_of_atoms": 0.125, "formation_energy_eV_per_atom": -0.238, "structure_is_from": "the Materials Project"}], "energy_above_that_mixture_meV_per_atom": 101}, "notes_on_the_results": {"notes": ["No lower state came from starting with parallel or opposed spins."]}, "run_times": {"relaxation_and_ground_state": ["The learned potential PET-MAD, first guess at the structure, which DFT may not use (4 atoms): 11 s on 4 vCPUs (AMD EPYC).", "r²SCAN single point, 11 runs: from 6 s (4 atoms, 588 k-points, light settings) to 19 s (8 atoms, 400 k-points, spin-polarised, light settings) on 4 vCPUs (Intel Xeon), summing to 2.1 min.", "r²SCAN relaxation (4 atoms, 648 k-points, 8 steps): 19 s on 4 vCPUs (Intel Xeon).", "r²SCAN relaxation (4 atoms, 3,468 k-points, 5 steps): 6 s on 16 vCPUs (AMD EPYC).", "r²SCAN single point with band energies (4 atoms, 726 k-points, bands at 333 k-points): 11 s on 4 vCPUs (Intel Xeon).", "Together these used 13 vCPU-minutes."]}}